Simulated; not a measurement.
{"formula": "CuGa", "space_group": "C2/m", "property": "orbital make-up of the electronic states", "method": {"name": "r²SCAN, with Löwdin's projections of the states", "program": "our DFT code", "known_error": "In our tests on 61 crystals, our DFT code and VASP agreed within 0.05 eV on a centre and 1 point on a share nine times in ten, but another choice of orbitals often changes a share by 10 to 60% of itself, and typically moves a centre by 0.1 eV, or by 0.3 for an early metal's d and 0.7 for a metal's p."}, "notes": ["Our DFT code projects the states on free atoms' orbitals, made orthogonal by Löwdin's method, and our own script averages over energy, so counts and shares are approximate.", "A shell's centre is the mean energy of the middle 80% of its filled states, over all its element's atoms, and its marks are the means around their 10% and 90% points. Its count includes its share of the bonds, so a formally empty shell has one too.", "Energies are from the Fermi level, and states are counted down to −12 eV, or −17 for Ga 4s and Ga 4p. A shell may have gaps between its marks, so its centre is a mean and needn't be a level. Weight in a distant band can pull a mark far out, and the centre too.", "Densities of states are of both spins, and are converged to about 5%, except beside narrow peaks and in dips. Those at the Fermi level are averaged over about 0.1 eV, so beside a steep edge they take in its tail.", "The rest of the states lies in shells that aren't named, such as most elements' outer s, or in no orbital, as between the atoms. Most metals' empty p shells aren't projected on, so their neighbours' counts and shares take in part of that weight."], "values": {"filled_shells": {"Cu 3d": {"electrons_per_atom": 9.7, "centre_eV": -3.69, "lower_mark_eV": -4.8, "upper_mark_eV": -2.6}, "Ga 4s": {"electrons_per_atom": 1.2, "centre_eV": -6.83, "lower_mark_eV": -10.4, "upper_mark_eV": -1.6}, "Ga 4p": {"electrons_per_atom": 2.4, "centre_eV": -4.21, "lower_mark_eV": -8.9, "upper_mark_eV": -0.9}}, "states_at_the_fermi_level_per_eV_per_atom": 0.2, "mean_states_per_eV_per_atom_in_ranges_from_the_fermi_level": {"−1.5 to 0 eV": 0.29, "−0.3 to 0 eV": 0.21, "0 to 0.3 eV": 0.2, "0 to 1.5 eV": 0.27}, "shares_at_the_fermi_level_percent": {"Ga 4p": 55, "Cu 3d": 16, "Ga 4s": 15, "the rest": 15}, "states_at_the_fermi_level_per_eV_per_atom_of_its_element": {"Cu 3d": 0.063, "Ga 4s": 0.06, "Ga 4p": 0.22}}, "structure": {"cell": {"a": 8.191, "b": 3.001, "c": 5.861, "beta": 128.96}, "sites": [["Cu", "4i", 0.1918, 0, 0.1154], ["Ga", "4i", 0.4356, 0, 0.6688]], "relaxed_in": "r²SCAN", "starting_structure": "a calculated one from the Alexandria database"}, "ground_state": {"method": "r²SCAN", "program": "our DFT code", "energy_above_hull_meV_per_atom": 54, "magnetic_order": "none"}, "notes_on_the_results": {"notes": ["Within 1.5 eV of the Fermi level the density of states, per eV and atom and averaged over about 0.1 eV, is highest (0.39) at the lower end of that range. Within 1.5 eV of the Fermi level it is lowest (0.20) at the Fermi level.", "The remaining notes are on the crystal's structure and ground state.", "The crystal lies 54 meV per atom above another structure of this formula, one from our own calculations in space group C2/m too but with its atoms arranged differently."]}, "run_times": {"this_property": ["Our DFT code, r²SCAN single point with density of states (4 atoms, 13×13×13 k-mesh, 24×24×24 k-mesh for the density of states): 65 s on 16 vCPUs (Intel Xeon)."]}}